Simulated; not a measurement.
{"formula": "La3IrPd2", "space_group": "Cmmm", "property": "orbital make-up of the electronic states", "method": {"name": "r²SCAN, with Löwdin's projections of the states", "program": "our DFT code", "known_error": "In our tests on 61 crystals, our DFT code and VASP agreed within 0.05 eV on a centre and 1 point on a share nine times in ten, but another choice of orbitals often changes a share by 10 to 60% of itself, and typically moves a centre by 0.1 eV, or by 0.3 for an early metal's d and 0.7 for a metal's p."}, "notes": ["Our DFT code projects the states on free atoms' orbitals, made orthogonal by Löwdin's method, and our own script averages over energy, so counts and shares are approximate.", "A shell's centre is the mean energy of the middle 80% of its filled states, over all its element's atoms, and its marks are the means around their 10% and 90% points. Its count includes its share of the bonds, so a formally empty shell has one too.", "Energies are from the Fermi level, and states are counted down to −12 eV, or −17 for La 5d. A shell may have gaps between its marks, so its centre is a mean and needn't be a level. Weight in a distant band can pull a mark far out, and the centre too.", "Densities of states are of both spins, and are converged to about 5%, except beside narrow peaks and in dips. Those at the Fermi level are averaged over about 0.1 eV, so beside a steep edge they take in its tail.", "The rest of the states lies in shells that aren't named, such as most elements' outer s, or in no orbital, as between the atoms. Most metals' empty p shells aren't projected on, so their neighbours' counts and shares take in part of that weight.", "The d shell of La is wide enough to take in part of the neighbours' states, so its weight in the filled states and at the Fermi level can be too high.", "The f shell of La is empty in the free atom, so its count is mixed in from other states, and its weight in the filled states and at the Fermi level depends much on the projection.", "These states are calculated without spin–orbit coupling, which would split Ir 5d."], "structure": {"cell": {"a": 5.091, "b": 15.552, "c": 7.302}, "sites": [["La", "4k", 0, 0, 0.2466], ["La", "8n", 0, 0.3291, 0.2373], ["Ir", "4i", 0, 0.1535, 0], ["Pd", "2b", 0.5, 0, 0], ["Pd", "2c", 0.5, 0, 0.5], ["Pd", "4j", 0, 0.1696, 0.5]], "relaxed_in": "r²SCAN", "starting_structure": "a calculated one from the Alexandria database"}, "values": {"filled_shells": {"La 5d": {"electrons_per_atom": 2.1, "centre_eV": -2.62, "lower_mark_eV": -4.1, "upper_mark_eV": -0.5}, "La 4f": {"electrons_per_atom": 0.2, "centre_eV": -2.25, "lower_mark_eV": -3.7, "upper_mark_eV": -0.4}, "Ir 5d": {"electrons_per_atom": 8.0, "centre_eV": -2.47, "lower_mark_eV": -3.5, "upper_mark_eV": -1.4}, "Pd 4d": {"electrons_per_atom": 9.3, "centre_eV": -3.21, "lower_mark_eV": -3.9, "upper_mark_eV": -2.2}}, "states_at_the_fermi_level_per_eV_per_atom": 0.54, "mean_states_per_eV_per_atom_in_ranges_from_the_fermi_level": {"−1.5 to 0 eV": 0.47, "−0.3 to 0 eV": 0.5, "0 to 0.3 eV": 0.7, "0 to 1.5 eV": 1.01}, "shares_at_the_fermi_level_percent": {"La 5d": 56, "Pd 4d": 9, "Ir 5d": 7, "La 4f": 6, "the rest": 22}, "states_at_the_fermi_level_per_eV_per_atom_of_its_element": {"La 5d": 0.6, "La 4f": 0.069, "Ir 5d": 0.24, "Pd 4d": 0.14}}, "ground_state": {"method": "r²SCAN", "program": "our DFT code", "energy_above_hull_meV_per_atom": 81, "magnetic_order": "none"}, "notes_on_the_results": {"notes": ["Within 1.5 eV of the Fermi level the density of states, per eV and atom and averaged over about 0.1 eV, is highest (1.43) at the upper end of that range. Within 1.5 eV of the Fermi level it is lowest (0.23) at −0.80 eV."]}, "run_times": {"this_property": ["Our DFT code, r²SCAN single point with density of states (12 atoms, 320 k-points, 1,764-point k-mesh for the density of states): 1.9 min on 16 vCPUs (Intel Xeon)."]}}